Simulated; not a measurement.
{"series": "Ions by the loss of Cl from InEtₙCl, in the gas", "what_changes": "the number of Et ligands, n", "about": "These values are gathered from the members' own records, and the series may have further members that aren't given here. A pair of members is compared in the methods that have both. The methods disagree on it if two put it in opposite orders, each by more than any stated margin, and it's otherwise too close to tell if one is within that margin. Signs are counted likewise. A percentage is null where the mean size is within the margin. Agreement between methods doesn't show that they're right.", "quantities": [{"quantity": "the threshold at 0 K of dissociative attachment, with the electron on what is lost, in eV", "methods_and_checks": ["A threshold is the least energy that an electron has to bring for the parts at rest, with no barrier or resonance calculated, and a negative one means that the step gives out energy. Single points in PySCF, in a triple-zeta basis with diffuse functions (quadruple zeta for CCSD(T)), on ωB97X-D3(BJ) structures, with a shared spin–orbit shift and, unless the value is vertical, zero-point energy. A member may never have been made. Each ion has the lowest form that any start reached. Other isomers weren't searched for, and may lie lower. Thresholds of attachment aren't checked against measurements."], "members": [{"member": "e⁻ + InEtCl → InEt + Cl⁻", "ωB97M-V": -0.68, "PBE0-D3(BJ)": -0.55, "r²SCAN-D4": -0.43, "B2GP-PLYP-D3(BJ)": -0.67, "CCSD(T)": -0.72}, {"member": "e⁻ + InEt2Cl → InEt2 + Cl⁻", "ωB97M-V": 0.8, "PBE0-D3(BJ)": 0.78, "r²SCAN-D4": 0.74, "B2GP-PLYP-D3(BJ)": 0.81, "CCSD(T)": 0.82}], "agreement": {"margin": 0.05, "all methods": {"on_each_member's_sign": {"agree": 2, "disagree": 0}, "on_each_pair's_order": {"agree": 1, "disagree": 0}}, "PBE0-D3(BJ) against ωB97M-V": {"on_each_member's_sign": {"agree": 2, "disagree": 0}, "on_each_pair's_order": {"agree": 1, "disagree": 0}, "mean_difference": 0.055, "mean_absolute_difference_as_percent_of_the_mean_size": 10.1, "mean_absolute_difference_in_changes_between_members_as_percent_of_their_mean_size": 10.1}, "r²SCAN-D4 against ωB97M-V": {"on_each_member's_sign": {"agree": 2, "disagree": 0}, "on_each_pair's_order": {"agree": 1, "disagree": 0}, "mean_difference": 0.095, "mean_absolute_difference_as_percent_of_the_mean_size": 20.9, "mean_absolute_difference_in_changes_between_members_as_percent_of_their_mean_size": 20.9}, "B2GP-PLYP-D3(BJ) against ωB97M-V": {"on_each_member's_sign": {"agree": 2, "disagree": 0}, "on_each_pair's_order": {"agree": 1, "disagree": 0}, "mean_difference": 0.01, "mean_absolute_difference_as_percent_of_the_mean_size": 1.4, "mean_absolute_difference_in_changes_between_members_as_percent_of_their_mean_size": 0.0}, "CCSD(T) against ωB97M-V": {"on_each_member's_sign": {"agree": 2, "disagree": 0}, "on_each_pair's_order": {"agree": 1, "disagree": 0}, "mean_difference": -0.01, "mean_absolute_difference_as_percent_of_the_mean_size": 4.1, "mean_absolute_difference_in_changes_between_members_as_percent_of_their_mean_size": 4.1}}}, {"quantity": "the threshold at 0 K of dissociative ionisation, in eV", "methods_and_checks": ["A threshold is the least energy that an electron has to bring for the parts at rest, with no barrier or resonance calculated, and a negative one means that the step gives out energy. Single points in PySCF, in a triple-zeta basis with diffuse functions (quadruple zeta for CCSD(T)), on ωB97X-D3(BJ) structures, with a shared spin–orbit shift and, unless the value is vertical, zero-point energy. A member may never have been made. Each ion has the lowest form that any start reached. Other isomers weren't searched for, and may lie lower. The check that follows covers only the members that are marked as within it. On 16 measured thresholds of dissociative ionisation (of halomethanes, three hydrides and three carbonyls), ωB97M-V is off by a mean of 0.25 eV (2.1%), which passes the limit of 3% that was set beforehand, as do its trends."], "members": [{"member": "e⁻ + InEtCl → InEt⁺ + Cl + 2 e⁻", "ωB97M-V": 9.86, "PBE0-D3(BJ)": 9.8, "r²SCAN-D4": 9.92, "B2GP-PLYP-D3(BJ)": 9.72, "CCSD(T)": 9.81}, {"member": "e⁻ + InEt2Cl → InEt2⁺ + Cl + 2 e⁻", "ωB97M-V": 10.07, "PBE0-D3(BJ)": 9.94, "r²SCAN-D4": 10.04, "B2GP-PLYP-D3(BJ)": 9.94, "CCSD(T)": 10.05}], "agreement": {"margin": 0.05, "all methods": {"on_each_member's_sign": {"agree": 2, "disagree": 0}, "on_each_pair's_order": {"agree": 1, "disagree": 0}}, "PBE0-D3(BJ) against ωB97M-V": {"on_each_member's_sign": {"agree": 2, "disagree": 0}, "on_each_pair's_order": {"agree": 1, "disagree": 0}, "mean_difference": -0.095, "mean_absolute_difference_as_percent_of_the_mean_size": 1.0, "mean_absolute_difference_in_changes_between_members_as_percent_of_their_mean_size": 33.3}, "r²SCAN-D4 against ωB97M-V": {"on_each_member's_sign": {"agree": 2, "disagree": 0}, "on_each_pair's_order": {"agree": 1, "disagree": 0}, "mean_difference": 0.015, "mean_absolute_difference_as_percent_of_the_mean_size": 0.5, "mean_absolute_difference_in_changes_between_members_as_percent_of_their_mean_size": 42.9}, "B2GP-PLYP-D3(BJ) against ωB97M-V": {"on_each_member's_sign": {"agree": 2, "disagree": 0}, "on_each_pair's_order": {"agree": 1, "disagree": 0}, "mean_difference": -0.135, "mean_absolute_difference_as_percent_of_the_mean_size": 1.4, "mean_absolute_difference_in_changes_between_members_as_percent_of_their_mean_size": 4.8}, "CCSD(T) against ωB97M-V": {"on_each_member's_sign": {"agree": 2, "disagree": 0}, "on_each_pair's_order": {"agree": 1, "disagree": 0}, "mean_difference": -0.035, "mean_absolute_difference_as_percent_of_the_mean_size": 0.4, "mean_absolute_difference_in_changes_between_members_as_percent_of_their_mean_size": 14.3}}}, {"quantity": "the threshold at 0 K of dissociative attachment, with the electron on what remains, in eV", "methods_and_checks": ["A threshold is the least energy that an electron has to bring for the parts at rest, with no barrier or resonance calculated, and a negative one means that the step gives out energy. Single points in PySCF, in a triple-zeta basis with diffuse functions (quadruple zeta for CCSD(T)), on ωB97X-D3(BJ) structures, with a shared spin–orbit shift and, unless the value is vertical, zero-point energy. A member may never have been made. Each ion has the lowest form that any start reached. Other isomers weren't searched for, and may lie lower. Thresholds of attachment aren't checked against measurements."], "members": [{"member": "e⁻ + InEtCl → InEt⁻ + Cl", "ωB97M-V": 2.74, "PBE0-D3(BJ)": 2.69, "r²SCAN-D4": 2.77, "B2GP-PLYP-D3(BJ)": 2.67, "CCSD(T)": 2.6}, {"member": "e⁻ + InEt2Cl → InEt2⁻ + Cl", "ωB97M-V": 3.11, "PBE0-D3(BJ)": 3.11, "r²SCAN-D4": 3.11, "B2GP-PLYP-D3(BJ)": 3.06, "CCSD(T)": 3.0}], "agreement": {"margin": 0.05, "all methods": {"on_each_member's_sign": {"agree": 2, "disagree": 0}, "on_each_pair's_order": {"agree": 1, "disagree": 0}}, "PBE0-D3(BJ) against ωB97M-V": {"on_each_member's_sign": {"agree": 2, "disagree": 0}, "on_each_pair's_order": {"agree": 1, "disagree": 0}, "mean_difference": -0.025, "mean_absolute_difference_as_percent_of_the_mean_size": 0.9, "mean_absolute_difference_in_changes_between_members_as_percent_of_their_mean_size": 13.5}, "r²SCAN-D4 against ωB97M-V": {"on_each_member's_sign": {"agree": 2, "disagree": 0}, "on_each_pair's_order": {"agree": 1, "disagree": 0}, "mean_difference": 0.015, "mean_absolute_difference_as_percent_of_the_mean_size": 0.5, "mean_absolute_difference_in_changes_between_members_as_percent_of_their_mean_size": 8.1}, "B2GP-PLYP-D3(BJ) against ωB97M-V": {"on_each_member's_sign": {"agree": 2, "disagree": 0}, "on_each_pair's_order": {"agree": 1, "disagree": 0}, "mean_difference": -0.06, "mean_absolute_difference_as_percent_of_the_mean_size": 2.1, "mean_absolute_difference_in_changes_between_members_as_percent_of_their_mean_size": 5.4}, "CCSD(T) against ωB97M-V": {"on_each_member's_sign": {"agree": 2, "disagree": 0}, "on_each_pair's_order": {"agree": 1, "disagree": 0}, "mean_difference": -0.125, "mean_absolute_difference_as_percent_of_the_mean_size": 4.3, "mean_absolute_difference_in_changes_between_members_as_percent_of_their_mean_size": 8.1}}}]}